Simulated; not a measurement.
{"formula": "BiSbAs", "space_group": "Cm", "property": "orbital make-up of the electronic states", "method": {"name": "r²SCAN+rVV10, with Löwdin's projections of the states", "program": "our DFT code", "known_error": "In our tests on 61 crystals, our DFT code and VASP agreed within 0.05 eV on a centre and 1 point on a share nine times in ten, but another choice of orbitals often changes a share by 10 to 60% of itself, and typically moves a centre by 0.1 eV, or by 0.3 for an early metal's d and 0.7 for a metal's p."}, "notes": ["Our DFT code projects the states on free atoms' orbitals, made orthogonal by Löwdin's method, and our own script averages over energy, so counts and shares are approximate.", "A shell's centre is the mean energy of the middle 80% of its filled states, over all its element's atoms, and its marks are the means around their 10% and 90% points. Its count includes its share of the bonds, so a formally empty shell has one too.", "Energies are from the Fermi level, and states are counted down to −17 eV. A shell may have gaps between its marks, so its centre is a mean and needn't be a level. Weight in a distant band can pull a mark far out, and the centre too.", "Densities of states are of both spins, and are converged to about 5%, except beside narrow peaks and in dips. Those at the Fermi level are averaged over about 0.1 eV, so beside a steep edge they take in its tail.", "The rest of the states lies in shells that aren't named, such as most elements' outer s, or in no orbital, as between the atoms.", "These states are calculated without spin–orbit coupling, which would split Bi 6p and Sb 5p."], "values": {"filled_shells": {"Bi 6s": {"electrons_per_atom": 1.9, "centre_eV": -11.14, "lower_mark_eV": -13.3, "upper_mark_eV": -5.5}, "Bi 6p": {"electrons_per_atom": 2.7, "centre_eV": -3.56, "lower_mark_eV": null, "upper_mark_eV": -1.4}, "Sb 5s": {"electrons_per_atom": 1.8, "centre_eV": -9.37, "lower_mark_eV": -12.1, "upper_mark_eV": -3.9}, "Sb 5p": {"electrons_per_atom": 3.2, "centre_eV": -3.42, "lower_mark_eV": -8.5, "upper_mark_eV": -1.1}, "As 4s": {"electrons_per_atom": 1.8, "centre_eV": -10.86, "lower_mark_eV": -13.2, "upper_mark_eV": -6.1}, "As 4p": {"electrons_per_atom": 3.5, "centre_eV": -3.06, "lower_mark_eV": -7.3, "upper_mark_eV": -1.2}}, "states_at_the_fermi_level_per_eV_per_atom": 0.067, "mean_states_per_eV_per_atom_in_ranges_from_the_fermi_level": {"−1.5 to 0 eV": 0.34, "−0.3 to 0 eV": 0.13, "0 to 0.3 eV": 0.066, "0 to 1.5 eV": 0.46}, "shares_at_the_fermi_level_percent": {"Sb 5p": 29, "As 4p": 26, "Bi 6p": 23, "Sb 5s": 8, "As 4s": 6, "Bi 6s": 5, "the rest": 3}, "states_at_the_fermi_level_per_eV_per_atom_of_its_element": {"Bi 6s": 0.01, "Bi 6p": 0.047, "Sb 5s": 0.015, "Sb 5p": 0.058, "As 4s": 0.012, "As 4p": 0.053}}, "structure": {"cell": {"a": 18.7, "b": 4.23, "c": 4.466, "beta": 99.22}, "sites": [["Bi", "2a", 0, 0, 0], ["Bi", "2a", 0.3406, 0, 0.3253], ["Sb", "2a", 0.1611, 0, 0.0759], ["Sb", "2a", 0.6755, 0, 0.6466], ["As", "2a", 0.4931, 0, 0.4132], ["As", "2a", 0.8226, 0, 0.7277]], "relaxed_in": "r²SCAN+rVV10", "starting_structure": "a calculated one from the Alexandria database"}, "ground_state": {"method": "r²SCAN+rVV10", "program": "our DFT code", "energy_above_hull_meV_per_atom": 15, "magnetic_order": "none"}, "notes_on_the_results": {"notes": ["Part of Bi 6p lies far down, among the s bands, which pull its lower mark down to −9.1 eV, so that isn't given as a value.", "Within 1.5 eV of the Fermi level the density of states, per eV and atom and averaged over about 0.1 eV, is highest (0.73) at +0.90 eV. Within 1.5 eV of the Fermi level it is lowest (0.035) at +0.05 eV."]}, "run_times": {"this_property": ["Our DFT code, r²SCAN+rVV10 single point with density of states (6 atoms, 7×7×7 k-mesh, 3,840-point k-mesh for the density of states): 78 s on 16 vCPUs (AMD EPYC)."]}}